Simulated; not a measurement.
{"formula": "CuInGaO4", "space_group": "R3m", "property": "relaxed structure and formation energy", "method": {"name": "r²SCAN+U (U = 3 eV on Cu)", "program": "dft", "known_error": "On oxides, oxysalts and halides of mono- and divalent Cu in our tests, each left out of the fit of its elements' energies, it missed measured formation enthalpies by 0.02 eV per atom on average. Its competing phases and elements may have used any of our builds. Put on one zero, their energies agreed within 0.13 meV per atom in nine of ten, but about one magnetic run in fifty ended in another state."}, "notes": ["A learned potential took the relaxation's first steps, and DFT finished it. No distortion of lower symmetry was looked for, except any that an order of spins or orbitals brings, so the crystal may be unstable against one.", "The hull is built from a list of measured and predicted phases of these elements, in the same method. Most of those were relaxed by a learned potential and then loosely by DFT, which in a few left the potential's cell as it was.", "The energies of the metals with a U, and of O₂, F₂ and Cl₂, each have a shift that is fitted to measured formation enthalpies.", "A label such as O1 counts that element's sites, in the structure's order.", "Our list of phases has no other structure of this formula, so none was compared.", "The relaxed crystal is itself among the listed phases, one from the Materials Project.", "In our tests on ten oxides and oxychlorides of divalent Cu, the gap in r²SCAN with a U missed measured ones by 0.4 eV on average, and was from 1.0 too narrow to 0.4 too wide.", "r²SCAN+U can choose the wrong magnetic order, or give one to a crystal that really has none."], "caution": "Some of these results are doubtful; see the notes after them.", "values": {"formation_energy_eV_per_atom": -1.635, "energy_above_hull_meV_per_atom": 68, "band_gap_eV": 0.24, "gap_is_direct": false, "least_direct_gap_eV": 0.28, "density_g_per_cm3": 6.41, "volume_Å3_per_atom": 11.55, "magnetic_order": "ferromagnetic", "kind_of_order_is_decided_in_this_method": false, "net_moment_μB_per_formula_unit": 1.0, "dimensions_of_bonding": 3, "is_polar": true, "nearest_neighbours_Å": {"Ga–O": 1.9, "Cu–O": 1.93, "In–O": 2.18}, "neighbours": {"Cu": "5 O (1 at 1.93, 3 at 1.99 and 1 at 2.12 Å) [CuO₅ trigonal bipyramid]", "In": "6 O (3 at 2.18 and 3 at 2.24 Å) [InO₆ octahedron, angles 79 to 103°]", "Ga": "5 O (2 at 1.90 and 3 at 1.97 Å) [GaO₅ trigonal bipyramid]", "O1": "3 Ga at 1.97 Å and 1 Cu at 2.12 Å", "O2": "1 Ga at 1.90 Å and 3 Cu at 1.99 Å", "O3": "1 Ga at 1.90 Å and 3 In at 2.24 Å", "O4": "1 Cu at 1.93 Å and 3 In at 2.18 Å"}, "shortest_distances_of_other_pairs_Å": {"Cu–Ga": 2.96, "Cu–Cu": 3.4, "In–In": 3.4, "Ga–Ga": 3.4, "Cu–In": 3.48, "In–Ga": 3.57}, "lowest_mixture_of_other_formulas": [{"formula": "InGaO3", "space_group": "P6_3/mmc", "share_of_atoms": 0.714, "formation_energy_eV_per_atom": -2.06, "structure_is_from": "the Materials Project"}, {"formula": "CuO", "space_group": "C2/c", "share_of_atoms": 0.286, "formation_energy_eV_per_atom": -0.813, "structure_is_from": "the Materials Project"}], "energy_above_that_mixture_meV_per_atom": 68}, "structure": {"cell": {"a": 3.4, "c": 24.232}, "sites": [["Cu", "3a", 0, 0, 0], ["In", "3a", 0, 0, 0.2147], ["Ga", "3a", 0, 0, 0.425], ["O", "3a", 0, 0, 0.0874], ["O", "3a", 0, 0, 0.3466], ["O", "3a", 0, 0, 0.5033], ["O", "3a", 0, 0, 0.9204]], "relaxed_in": "r²SCAN+U (U = 3 eV on Cu)", "before_relaxation": {"source": "a calculated one from the Alexandria database", "space_group": "R3m", "cell": {"a": 3.406, "c": 25.138}, "sites": [["Cu", "3a", 0, 0, 0], ["In", "3a", 0, 0, 0.2143], ["Ga", "3a", 0, 0, 0.4263], ["O", "3a", 0, 0, 0.0884], ["O", "3a", 0, 0, 0.3476], ["O", "3a", 0, 0, 0.503], ["O", "3a", 0, 0, 0.9204]]}}, "notes_on_the_results": {"notes": ["Another state ties with parallel spins, which are shown by convention.", "Through its 5 O, Cu shares edges with 3 Ga, and corners with 6 Cu (Cu–O–Cu 117°) and 3 In. Through its 6 O, In shares edges with 6 In, and corners with 3 Cu and 3 Ga. Through its 5 O, Ga shares edges with 3 Cu, and corners with 3 In and 6 Ga (Ga–O–Ga 120°).", "The formation energy is relative to Cu's fitted energy, tetragonal In, α-Ga and O₂'s fitted energy.", "The magnetic order is undecided, since the lowest states are too close to rank with confidence.", "Occupations of the d shells' natural orbitals, out of 1 for each spin, with U = 3 eV on Cu: Cu, majority 1.00 × 4, 0.99 and minority 1.00 × 2, 0.99 × 2, 0.30.", "The electrons with a U may settle in several states, and this is the lowest that a search found in this cell.", "The band gap runs from the top of the valence bands at Γ in the minority spin to the bottom of the conduction bands at Γ in the other. The least direct gap within one spin lies at Γ."]}, "run_times": {"relaxation_and_ground_state": ["The learned potential PET-MAD, first guess at the structure, which DFT may not use (7 atoms): 13 s on 4 vCPUs (AMD EPYC).", "r²SCAN+U single point, 13 runs: from 8 s (7 atoms, 100 k-points, spin-polarised, light settings) to 37 s (14 atoms, 289 k-points, spin-polarised) on 4 vCPUs (AMD EPYC), summing to 3.4 min.", "r²SCAN+U single point, 6 runs (spin-polarised, light settings): from 12 s (14 atoms, 196 k-points) to 73 s (28 atoms, 400 k-points) on 16 vCPUs, summing to 2.8 min.", "r²SCAN+U search for the lowest filling of the orbitals, 2 runs (7 atoms, 49 k-points, spin-polarised, light settings): 7 to 21 s each on 4 vCPUs (AMD EPYC).", "r²SCAN+U relaxation (7 atoms, 338 k-points, spin-polarised, 7 steps): 11 s on 16 vCPUs (AMD EPYC).", "r²SCAN+U single point with band energies (7 atoms, 578 k-points, bands at 180 k-points, spin-polarised): 11 s on 16 vCPUs (AMD EPYC).", "r²SCAN+U single point with band energies (7 atoms, 578 k-points, bands at 14 k-points, spin-polarised): 17 s on 4 vCPUs (AMD EPYC).", "Together these used 69 vCPU-minutes."]}}